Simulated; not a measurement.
{"formula": "CO2", "space_group": "P4_2/mnm", "property": "Bader charges", "method": {"name": "r²SCAN+rVV10, with Bader's analysis of the density", "program": "our DFT code", "known_error": "In our tests on over 100 crystals, our DFT code's and VASP's mean charges of an element differed by 0.01 e in the median, and by about 0.3 e at most, in perchlorates, where our DFT code's match a calculation with all the electrons."}, "notes": ["A Bader charge is not an oxidation state: in a salt it's usually smaller, and in an alloy it also counts how the atoms share the space.", "Our own script averages the atoms' charges, and gives any maximum of the density on a bond between two like atoms of a non-metal or metalloid to those atoms.", "The remaining notes are on the crystal's structure and ground state.", "In a crystal of molecules, the gap in r²SCAN+rVV10 was typically 35 to 45% narrower than by G₀W₀ in our tests."], "caution": "The crystal's structure or ground state is in some doubt; see the notes after the results.", "structure": {"cell": {"a": 4.193, "c": 4.604}, "sites": [["C", "2a", 0, 0, 0], ["O", "4f", 0.1957, 0.1957, 0]], "relaxed_in": "r²SCAN+rVV10", "starting_structure": "a calculated one from the Materials Project"}, "values": {"mean_charges_e": {"C": 2.39, "O": -1.19}, "mean_basin_volumes_Å3": {"C": 4.4, "O": 18.0}}, "ground_state": {"method": "r²SCAN+rVV10", "program": "our DFT code", "energy_above_hull_meV_per_atom": 9, "magnetic_order": "none"}, "notes_on_the_results": {"notes": ["The remaining notes are on the crystal's structure and ground state.", "The crystal lies 9 meV per atom above another structure of this formula, a measured one (COD 9007643) in space group Pa-3."]}, "run_times": {"this_property": ["Our DFT code, r²SCAN+rVV10 single point with Bader charges (6 atoms, 490 k-points): 4 s on 4 vCPUs (Intel Xeon)."]}}